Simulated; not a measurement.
{"formula": "Sc2C", "space_group": "P-3m1", "property": "lattice thermal conductivity", "of": {"temperature_K": 600}, "method": {"name": "the phonons' Boltzmann equation with three-phonon, four-phonon and isotope scattering but none by electrons or spins, and wave-like tunnelling between branches, on forces from r²SCAN", "program": "The DFT code, phono3py 4.13 and FourPhonon 1.3, with our own scripts for the force constants", "known_error": "In our test on six metals, against the lattice's part in published calculations that have the electrons' scattering, three came within 15% and three were about 2 to 4 times too high, and four carbides and nitrides that we checked for their high values were 4 to 9 times too high."}, "notes": ["The conductivity is a mean over directions, for the perfect lattice as it is at 0 K, whether or not that survives to this temperature.", "The force constants were fitted to the forces in 92 randomly displaced supercells, without the long-range forces of Born charges, which need a gap.", "The forces are those of the antiferromagnetic state that was calculated, at 0 K. Heat that the spins carry is left out, and so is their scattering of phonons. That scattering would lower the lattice's part, above all where the spins are disordered.", "In r²SCAN the crystal has no gap, or one of under 0.1 eV. Heat that electrons carry, which is most of a good metal's, is left out, and so is their scattering of phonons. In our test, InAs, InSb and black phosphorus, whose calculated gaps are under 0.1 eV, came within 13% of their measured conductivities. Cu, TiC and θ-TaN came within 15% of the lattice's part in published calculations that have that scattering, but W was 4 times as high. Al was about 2 to 3.5 times as high as published even without it. TiN, HfN, TaC and NbC, which were checked for their high values, were 4 to 9 times as high as published lattice parts.", "The strongest bonds set the cubic forces' share, which says little of a loosely held atom.", "The carriers' medians are weighted by the heat that each mode carries, and that of the free path needn't be the product of the other two. These medians follow whichever modes still carry the heat, so more scattering can raise them.", "The carriers' speed along a direction is only its part that way, and the figures that name no direction are of the mean.", "Branches are counted from the lowest at each wavevector.", "The phonons' mesh has 5,733 wavevectors, and a listed mode's share of the heat is that of all its equivalent wavevectors together. The modes nearest Γ also stand for the longer waves that the mesh misses, so their shares, and those of the lowest frequencies, depend on the mesh.", "Tunnelling between branches is in the conductivity, and is left out of the shares of the heat and of the medians. Tunnelling isn't calculated again for any figure in grains, with one isotope or without four-phonon scattering.", "The grains' walls are taken to scatter every phonon.", "The heat capacity and the diffusivity too are the vibrations' alone.", "The supercells' electrons are smeared by 0.2 eV, which weakens any anomaly that comes from the Fermi surface.", "Wavevectors q are in the reciprocal axes of the conventional cell.", "The remaining notes are on the crystal's structure and ground state.", "A real form can lie above another if it is made at high pressure or temperature. DFT can also misrank two forms, as r²SCAN puts rutile above anatase, and hcp Co above bcc."], "caution": "The crystal's structure or ground state is in some doubt; see the notes after the results.", "structure": {"cell": {"a": 3.338, "c": 5.611}, "sites": [["Sc", "2d", "1/3", "2/3", 0.2185], ["C", "1a", 0, 0, 0]], "relaxed_in": "r²SCAN", "starting_structure": "a calculated one from the Materials Project"}, "values": {"conductivity_W_per_m_K": 12, "conductivity_by_axis_W_per_m_K": {"a": 16, "b": 16, "c": 5.6}, "isotopically_pure_conductivity_W_per_m_K": 12, "conductivity_in_100_nm_grains_W_per_m_K": 8.9, "lattice_thermal_diffusivity_mm2_per_s": 5.7, "isochoric_heat_capacity_MJ_per_m3_K": 2.18, "heat_carriers": {"median_free_path_nm": 26, "median_speed_km_per_s": 4.3, "median_lifetime_ps": 5.7, "percent_of_heat_capacity_that_carries_half_the_heat": 2.8}, "heat_carriers_along_the_best_direction": {"median_speed_km_per_s": 3.5, "median_lifetime_ps": 5.1, "percent_of_heat_capacity_that_carries_half_the_heat": 2.2}, "heat_carriers_along_the_worst_direction": {"median_speed_km_per_s": 4.4, "median_lifetime_ps": 17, "percent_of_heat_capacity_that_carries_half_the_heat": 0.12}, "frequency_below_which_heat_is_carried_cm-1": {"50%": 105, "90%": 190}, "percent_of_heat_by_frequency_cm-1": {"0 to 50": 22, "50 to 75": 14, "75 to 100": 13, "100 to 125": 11, "125 to 150": 11, "150 to 175": 12, "175 to 200": 9, "200 to 225": 2, "225 to 250": 2, "over 250": 4}, "percent_of_heat_by_branch": {"1": 38, "2": 28, "3": 27, "4": 2, "5": 2, "6": 0, "7 to 9": 3}, "modes_that_carry_the_most_heat": [{"branch": 3, "at": "q = (1/21, 0, 0)", "equivalent_wavevectors": 6, "frequency_cm-1": 43, "speed_km_per_s": 7.8, "lifetime_ps": 31, "percent_of_heat": 2.5}, {"branch": 2, "at": "q = (0, 1/21, 1/13)", "equivalent_wavevectors": 6, "frequency_cm-1": 31, "speed_km_per_s": 5.4, "lifetime_ps": 64, "percent_of_heat": 2.0}, {"branch": 2, "at": "q = (1/21, 0, 1/13)", "equivalent_wavevectors": 6, "frequency_cm-1": 32, "speed_km_per_s": 5.5, "lifetime_ps": 62, "percent_of_heat": 2.0}, {"branch": 3, "at": "q = (1/21, 0, 1/13)", "equivalent_wavevectors": 6, "frequency_cm-1": 42, "speed_km_per_s": 7.3, "lifetime_ps": 34, "percent_of_heat": 2.0}, {"branch": 3, "at": "q = (0, 0, 1/13)", "equivalent_wavevectors": 2, "frequency_cm-1": 30, "speed_km_per_s": 6.4, "lifetime_ps": 99, "percent_of_heat": 1.6}, {"branch": 2, "at": "q = (1/21, 0, 2/13)", "equivalent_wavevectors": 6, "frequency_cm-1": 42, "speed_km_per_s": 7.0, "lifetime_ps": 29, "percent_of_heat": 1.2}, {"branch": 3, "at": "q = (1/21, 1/21, 1/13)", "equivalent_wavevectors": 12, "frequency_cm-1": 74, "speed_km_per_s": 7.3, "lifetime_ps": 12, "percent_of_heat": 1.1}, {"branch": 3, "at": "q = (0, 1/21, 1/13)", "equivalent_wavevectors": 6, "frequency_cm-1": 47, "speed_km_per_s": 7.4, "lifetime_ps": 16, "percent_of_heat": 1.0}], "heat_capacity_weighted_anharmonic_linewidth_percent_of_frequency": 2.6, "cubic_forces_at_classical_thermal_displacements_percent_of_harmonic": 22, "four_phonon_percent_of_heat_carrying_phonons_scattering": 6, "tunnelling_percent_of_conductivity": 1}, "ground_state": {"method": "r²SCAN", "program": "dft", "energy_above_hull_meV_per_atom": 26, "magnetic_order": "antiferromagnetic"}, "notes_on_the_results": {"notes": ["The conductivity would be 8% higher without four-phonon scattering, and 8% lower in the relaxation-time approximation.", "Our own correction for the longest sound waves, which phono3py's mesh samples poorly, gives 6% of the conductivity.", "A separate calculation of its harmonic spectrum, by frozen waves, found no imaginary mode at its own wavevectors.", "The remaining notes are on the crystal's structure and ground state.", "The crystal lies 26 meV per atom above another structure of this formula, one built by analogy with a form of Lu₂C, in space group R-3m.", "Only some starts reach its moments, and DFT often gives such a metal moments that the real one lacks, so this one's may not be real."]}, "run_times": {"this_property": ["Drawing of randomly displaced supercells: 1 s on 4 vCPUs (AMD EPYC).", "r²SCAN single point, 96 runs (spin-polarised): from 28 s (18 atoms, 72 k-points) to 2.2 min (30 atoms, 32 k-points) on 16 vCPUs, summing to 92 min.", "phono3py and FourPhonon, phonon Boltzmann transport with three-phonon scattering and randomly sampled four-phonon processes, after a fit of force constants to given forces (3 atoms, 5,733 three-phonon q-points): 4.6 min on 16 vCPUs (Intel Xeon).", "Together these used 26 vCPU-hours."]}}